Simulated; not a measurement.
{"formula": "PON3H6", "space_group": "P2_1/c", "property": "refractive index and optical absorption", "method": {"name": "r²SCAN+rVV10 by independent particles, moved to HSE06's gap, without excitons, local fields, phonons or spin–orbit coupling", "program": "dft", "known_error": "In our tests on three crystals of molecules or rare-gas atoms the refractive index was 6 to 9% too high, partly because their relaxed cells are denser than the measured ones."}, "notes": ["The onsets rest on HSE06's gap, which is too narrow in such crystals, and leave out excitons, which lower a real edge and so take back much of that error, or reverse it. In our two tests, that gap lay 0.3 and 0.4 eV above the measured edge of absorption.", "The remaining notes are on the crystal's structure and ground state.", "In a crystal of molecules, the gap in r²SCAN+rVV10 was typically 35 to 45% narrower than by G₀W₀ in our tests."], "structure": {"cell": {"a": 8.19, "b": 8.565, "c": 5.35, "beta": 95.66}, "sites": [["P", "4e", 0.25, 0.0292, 0.3294], ["O", "4e", 0.2358, 0.5611, 0.0675], ["N", "4e", 0.0903, 0.1478, 0.2842], ["N", "4e", 0.2811, 0.5933, 0.6042], ["N", "4e", 0.4017, 0.1539, 0.3158], ["H", "4e", 0.0201, 0.6003, 0.1836], ["H", "4e", 0.0832, 0.2108, 0.1213], ["H", "4e", 0.246, 0.7066, 0.618], ["H", "4e", 0.2719, 0.555, 0.4231], ["H", "4e", 0.4046, 0.2407, 0.4468], ["H", "4e", 0.5153, 0.1058, 0.3149]], "relaxed_in": "r²SCAN+rVV10", "starting_structure": "a measured one from the Crystallography Open Database"}, "values": {"refractive_index_at_long_wavelengths": 1.59, "electronic_permittivity": 2.53, "refractive_index_at_589_nm": 1.6, "refractive_index_at_589_nm_by_polarisation": {"at 37° from a": 1.57, "along b": 1.61, "at 31° from c": 1.63}, "birefringence_at_long_wavelengths": 0.058, "birefringence_at_589_nm": 0.06, "abbe_number": 69, "onset_of_direct_absorption_at_1_per_μm_eV": 7.02, "onset_above_band_gap_eV": 0.49, "onset_of_direct_absorption_at_10_per_μm_eV": 8.29, "direct_absorption_at_589_nm_per_μm": 0, "efficiency_of_an_ideal_solar_cell_0.5_μm_thick_by_direct_absorption_percent": 0.0}, "ground_state": {"method": "r²SCAN+rVV10", "program": "dft", "energy_above_hull_meV_per_atom": 3, "magnetic_order": "none"}, "notes_on_the_results": {"notes": ["Every transition is moved up by 1.21 eV, which makes the least direct gap 6.53 eV, as in HSE06. That is also its band gap.", "The transition across r²SCAN+rVV10's least direct gap, at Γ, is forbidden or nearly so: its Kane energy 2|p|²/m is under 0.01 eV. The first transition at that point whose mean Kane energy is 1 eV or more lies 1.55 eV higher.", "Direct absorption that is under 1 per μm, but can still matter in a thick piece, begins at the least direct gap of 6.53 eV.", "Some polarisation reaches 1 per μm at 6.76 eV, and at 7.57 eV all of them do, a spread of 0.81 eV. The first polarisation lies at 42° from c and the last at 34° from a, 76° apart.", "Up to 14 eV, the mean ε₂, smoothed by 0.1 eV, has peaks of 2.7 at 9.7 eV and 2.7 at 10.5 eV.", "The remaining notes are on the crystal's structure and ground state.", "Its volume ends 6% smaller than in the measured structure from which it began. The calculation leaves out thermal and zero-point expansion."]}, "run_times": {"this_property": ["HSE06 single point with band energies (44 atoms, 16 k-points, bands at 4 k-points): 19 s on 16 vCPUs (AMD EPYC).", "r²SCAN+rVV10 single point with independent-particle optics (44 atoms, 54 k-points, 162 bands, k·p interpolation between the k-points): 32 s on 16 vCPUs (Intel Xeon).", "r²SCAN+rVV10 single point with independent-particle optics (44 atoms, 54 k-points, 1 k-point for the optics, 68 empty bands): 16 s on 16 vCPUs (AMD EPYC).", "Together these used 18 vCPU-minutes."]}}